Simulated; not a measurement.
{"series": "Al(acac)Cl2* (acac is acetylacetonate, C5H7O2), on the clean faces of conductors", "what_changes": "the face", "about": "These values are gathered from the members' own records, and the series may have further members that aren't given here. A pair of members is compared in the methods that have both. The methods disagree on it if two put it in opposite orders, each by more than any stated margin, and it's otherwise too close to tell if one is within that margin. Signs are counted likewise. A percentage is null where the mean size is within the margin. Agreement between methods doesn't show that they're right.", "quantities": [{"quantity": "the energy of Al(acac)Cl2(g) → Al(acac)Cl2*, in eV", "methods_and_checks": ["Plane-wave PAW DFT. rev-vdW-DF2 made the structures and vibrations, from starts that learned potentials proposed, and r²SCAN+rVV10, optB88-vdW and RPBE are single points on those structures. optB88-vdW is close kin to rev-vdW-DF2, so their agreement shows little, and RPBE has no dispersion, so it binds large fragments too weakly. A star marks what is adsorbed. Each fragment is alone in its cell on a clean face, where a film that grows is crowded and rough. Energies are electronic, with no zero-point energy unless they say so. Against 9 binding energies of H, O and small molecules on Ru, Rh and Ir, derived from measurements, the mean absolute error was 0.33 eV (29% of the mean size) in rev-vdW-DF2, 0.49 (43%) in r²SCAN+rVV10, 0.33 (29%) in optB88-vdW and 0.29 (25%) in RPBE. In rev-vdW-DF2, all of them were too strong. RPBE's error is mostly that of NH₃ and two alkanes, which it binds too weakly or not at all. In rev-vdW-DF2, 7 differences between them of over 0.2 eV (0.61 on average) were 25% off, and 100% had the right sign. So rev-vdW-DF2 missed our pass mark (0.2 eV and 25%, with differences under 50% off and 85% right in sign). Trends between faces are barely tested. No measured case had a halogen, a precursor or a large ligand, or was on Mo or a compound. In all 26 whole reactions that were checked against tabulated enthalpies (of metal halides, carbonyls and RuO₄), all four methods put the way from the gaseous precursor to the film too far uphill, by a mean 1.6 to 1.9 eV a molecule (47% to 57% of the mean size). Their spread doesn't show this error, and how it's shared among the steps is unknown."], "members": [{"member": "Al₃Sc(111)", "rev-vdW-DF2": -1.88, "r²SCAN+rVV10": -1.92, "optB88-vdW": -2.04, "RPBE": 0.1}, {"member": "CoAl(110)", "rev-vdW-DF2": -2.12, "r²SCAN+rVV10": -2.5, "optB88-vdW": -2.0, "RPBE": 0.28}, {"member": "IrAl(110)", "note": "In DFT 1 of its 4 starts didn't stay whole, and the lowest of those became Al(acac)Cl* + Cl*, so this minimum may be a high and short-lived one, whose energy is no guide to how strongly the face binds it.", "rev-vdW-DF2": -1.81, "r²SCAN+rVV10": -2.15, "optB88-vdW": -1.79, "RPBE": 0.53}, {"member": "NiAl(100)", "rev-vdW-DF2": -3.55, "r²SCAN+rVV10": -3.85, "optB88-vdW": -3.69, "RPBE": -1.57}, {"member": "NiAl(110)", "rev-vdW-DF2": -1.05, "r²SCAN+rVV10": -1.14, "optB88-vdW": -1.13, "RPBE": 0.42}, {"member": "Ni₂Al₃(10-11)", "rev-vdW-DF2": -2.85, "r²SCAN+rVV10": -3.06, "optB88-vdW": -2.95, "RPBE": -1.02}, {"member": "RhAl(110)", "rev-vdW-DF2": -1.65, "r²SCAN+rVV10": -1.96, "optB88-vdW": -1.65, "RPBE": 0.68}, {"member": "η₂-CuAl(001)", "rev-vdW-DF2": -2.38, "r²SCAN+rVV10": -2.48, "optB88-vdW": -2.6, "RPBE": -0.49}, {"member": "θ-CuAl₂(001)", "rev-vdW-DF2": -2.04, "r²SCAN+rVV10": -2.05, "optB88-vdW": -2.23, "RPBE": -0.39}, {"member": "θ-CuAl₂(101)", "note": "In DFT 1 of its 4 starts didn't stay whole, and the lowest of those became Al(acac)Cl* + Cl*, so this minimum may be a high and short-lived one, whose energy is no guide to how strongly the face binds it.", "rev-vdW-DF2": -1.1, "r²SCAN+rVV10": -1.22, "optB88-vdW": -1.25, "RPBE": 0.69}]}]}